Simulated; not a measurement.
{"material": "amorphous SiO₂/largely crystalline HfO₂ with an oxide layer of 50% Gd and 50% Y", "family": "dipole layers between amorphous silica and largely crystalline hafnia", "design": {"dopant": "Y", "codopant": "Gd", "share": 50}, "added_cations_1e14_per_cm2": {"Gd": 3.63, "Y": 3.63}, "method": "Learned potentials made this structure. NEP89 quenched the two films, and PET-MAD relaxed them, and then, with every mass set to 25 u, melted the middle of the stack at 5000 K, held it at 3200 K for 4.5 ps, cooled it to 1400 K in 9 ps and then to 100 K, and relaxed it. r²SCAN in VASP at 420 eV (PAW, Γ point, dipole correction) then relaxed it for up to 12 steps, towards 0.12 eV/Å. Atoms tagged 0 stayed where the potentials put them, and those tagged 2 moved as one body. A threshold shift is the vacuum step of a blank, which is the same stack with a layer of HfO₂, less this stack's. The learned potential is poor for open 4f shells, so it melted Y in place of Gd, and only the DFT relaxation tells the two apart. There Gd is trivalent, with its 4f electrons held in the core, so their levels are left out of the gap. Our DFT code has no PAW file of Eu, Gd or Yb with 4f in the core, so VASP calculated these cells. The undoped ones are our DFT code's.", "check_against_measurements": "This method missed its check: for six elements, differences between mean shifts were 0.32 V off, where 0.25 was allowed and predicting no change gives 0.44. That supports a large change's direction, and not its size. The other quantities are unchecked. Measured with Gd alone, in other stacks: about −0.35 V from a cap of unknown dose, though +0.11 V without the gate's silicon overlayer (Caraveo-Frescas et al., Applied Physics Letters, 2012). Measured with Y alone, in other stacks: −0.14 V for 0.1 nm of its oxide, and −0.22 V for 0.7 nm (Zheng et al., IEEE Transactions on Electron Devices, 2022).", "limits": "There is no silicon channel, gate metal or fixed charge, and the layer was put at the interface by hand. The potentials have no explicit long-range electrostatics. PET-MAD's energies favour large dipoles more than r²SCAN's do, so it probably exaggerates differences between layers. The slab's free faces can set its gap. The melt's height is fixed by an assumed volume for each oxide, which the added thickness mostly repeats.", "note": "This is one small glass. Its step scatters from glass to glass by 0.6 to 1.2 V, depending on the layer, so only the mean of many is a prediction. A state's shares are of its weight inside VASP's PAW spheres, and another division would give other shares.", "zero_of_the_shifts": "The blank only adds HfO₂ to HfO₂, which should shift nothing, yet its vacuum step lies 0.26 ± 0.05 V from that of the stack with no layer, for an unknown cause. So the zero of these shifts is unsure by about that much, and those from the blank were mostly more negative than the measured ones.", "threshold_shift_of_all_cells_V": {"mean": -0.5, "standard_error": 0.072, "cells": 128, "mean_from_the_stack_with_no_layer": -0.236}, "r2SCAN": {"vacuum_step_hafnia_less_silica_eV": -1.907, "slab_gap_eV": 3.715, "highest_filled_state_shares": {"O": 0.89, "Si": 0.0, "Hf": 0.0, "Gd": 0.01, "Y": 0.1}, "lowest_empty_state_shares": {"O": 0.15, "Si": 0.0, "Hf": 0.85, "Gd": 0.0, "Y": 0.0}, "threshold_shift_V": 0.077, "largest_force_left_eV_per_angstrom": 0.15, "dopants": {"Gd": {"effective_coordination_number": 5.91, "oxygen_bond_angstrom": 2.334, "share_of_its_oxygens_on_Si": 0.62, "share_of_its_oxygens_on_Hf": 0.57}, "Y": {"effective_coordination_number": 4.76, "oxygen_bond_angstrom": 2.215, "share_of_its_oxygens_on_Si": 0.7, "share_of_its_oxygens_on_Hf": 0.35}}, "Si_O_Si_bridges": 37, "oxygens_on_one_Si": 22, "O_O_bonds": 0}, "structure_from_the_learned_potentials": {"cell_angstrom": [10.5, 10.5, 29.0], "elements": "O O Si O O Si O O O O Si Si O Si O O Si Si Si O Si O O O Si Si O O O O Si Si O O O O Si O O O O O Si O Si Si O Si O O O O Si O O O O O O O O Si O Si Si Si O O Si O O O O O Hf O O O O O O Hf Hf Hf Hf O Hf Hf O O O O O O O Hf O Hf O O O O O O Hf O Hf Hf O O Hf O Hf O O O O O Hf Hf Hf O O Hf O O O Hf O O O Hf Hf O O Hf O O O O Hf Hf O O O O Gd Y O O O O Gd O Y O Gd O Y O O Y O Gd", "tags": "10011100110111100111001010010100011010000001010000110001011001111111010121122121211112211111222221211221122211222122111111112222111221221211222211111111111111111111", "positions_angstrom": [[0.307, 5.689, 11.684], [4.109, 6.675, 7.29], [1.584, 4.051, 7.813], [10.159, 7.514, 13.893], [7.489, 4.894, 10.841], [1.739, 5.154, 10.932], [2.352, 7.379, 5.537], [8.678, 5.124, 7.43], [3.736, 1.535, 10.184], [8.801, 3.222, 9.457], [1.629, 8.667, 6.258], [9.737, 6.591, 12.52], [9.051, 7.694, 11.549], [1.372, 9.461, 9.138], [6.466, 6.947, 15.661], [1.655, 8.47, 7.884], [7.398, 9.168, 8.346], [2.636, 10.242, 13.592], [9.163, 9.207, 10.915], [4.028, 2.769, 15.598], [3.836, 0.393, 6.115], [2.869, 3.189, 7.345], [2.514, 1.246, 13.018], [0.127, 3.354, 7.649], [5.783, 5.5, 15.977], [7.943, 5.652, 6.066], [7.91, 9.407, 5.246], [9.049, 10.341, 12.029], [6.96, 10.434, 7.426], [1.516, 0.548, 8.714], [5.672, 6.67, 7.71], [6.789, 10.482, 5.805], [5.194, 10.15, 5.565], [0.118, 9.172, 10.08], [2.915, 10.267, 15.234], [5.534, 3.272, 6.472], [0.794, 8.4, 14.723], [0.074, 8.82, 5.77], [6.182, 8.06, 8.406], [6.534, 6.389, 6.379], [7.602, 4.289, 5.194], [2.514, 9.981, 5.863], [3.943, 3.288, 6.116], [2.94, 9.524, 9.81], [9.007, 8.393, 5.972], [6.66, 0.153, 16.187], [3.984, 0.674, 7.721], [2.973, 6.073, 6.284], [8.116, 2.613, 7.097], [3.692, 1.853, 5.361], [5.672, 2.062, 13.595], [1.606, 4.493, 9.424], [9.042, 3.619, 7.945], [3.614, 4.779, 5.462], [7.008, 1.477, 5.161], [5.755, 6.962, 10.892], [8.846, 6.849, 5.419], [2.622, 6.492, 10.94], [2.212, 3.892, 11.881], [8.65, 8.45, 7.57], [5.913, 5.393, 8.678], [3.132, 0.618, 9.09], [6.91, 2.323, 11.31], [8.082, 3.37, 10.892], [5.583, 2.733, 15.042], [6.009, 5.451, 10.37], [8.775, 5.581, 13.379], [4.885, 4.491, 10.965], [7.038, 2.917, 5.931], [7.947, 9.47, 9.83], [1.665, 5.462, 7.035], [7.639, 9.99, 15.112], [0.505, 5.979, 23.833], [1.503, 9.436, 19.862], [0.181, 2.428, 18.053], [8.145, 7.721, 21.824], [5.424, 0.725, 22.019], [9.361, 2.475, 20.186], [8.189, 2.469, 23.778], [4.001, 9.523, 20.158], [0.499, 2.48, 23.838], [2.646, 7.686, 19.614], [2.442, 4.255, 19.721], [9.392, 4.483, 14.9], [5.314, 4.384, 19.202], [0.498, 9.482, 23.839], [6.897, 4.22, 23.406], [7.89, 7.584, 19.772], [8.933, 7.837, 18.014], [6.981, 10.479, 17.77], [4.208, 5.797, 15.641], [6.735, 2.92, 19.445], [8.145, 4.218, 21.82], [8.189, 9.466, 23.784], [5.424, 4.225, 22.016], [1.647, 7.731, 23.41], [0.174, 0.727, 22.022], [2.668, 0.687, 19.741], [2.895, 7.736, 21.823], [1.471, 2.414, 19.609], [10.464, 8.99, 16.014], [8.145, 0.717, 21.826], [5.424, 7.728, 22.018], [9.253, 3.903, 17.969], [5.156, 9.544, 18.429], [0.172, 7.73, 22.023], [4.309, 2.476, 22.305], [6.895, 7.721, 23.408], [1.162, 7.665, 18.079], [9.574, 0.756, 18.056], [1.645, 0.73, 23.413], [8.194, 5.965, 23.779], [9.56, 2.474, 22.307], [1.606, 0.4, 17.894], [5.748, 2.473, 23.833], [2.94, 9.482, 23.783], [1.467, 2.444, 16.422], [4.095, 0.806, 18.249], [8.272, 4.133, 19.7], [10.439, 6.077, 18.23], [2.999, 1.183, 16.558], [3.935, 8.03, 17.93], [6.566, 9.01, 19.722], [0.065, 9.433, 18.313], [2.896, 4.228, 21.82], [2.945, 5.98, 23.774], [2.943, 2.483, 23.781], [9.562, 5.974, 22.306], [6.061, 4.965, 17.452], [9.171, 2.558, 14.528], [4.068, 5.828, 20.141], [9.558, 9.477, 22.31], [6.894, 0.72, 23.41], [9.3, 9.37, 20.061], [5.752, 5.974, 23.83], [4.312, 5.977, 22.301], [6.869, 5.771, 19.759], [0.174, 4.225, 22.022], [9.394, 5.973, 20.024], [1.497, 6.039, 19.917], [1.65, 4.228, 23.408], [4.308, 9.477, 22.308], [5.747, 9.473, 23.836], [2.895, 0.734, 21.826], [9.28, 2.954, 11.947], [0.796, 4.329, 14.506], [2.471, 4.5, 16.089], [4.416, 2.683, 11.781], [6.27, 4.234, 15.012], [9.597, 5.947, 16.316], [1.164, 9.532, 13.593], [2.035, 7.473, 15.149], [0.732, 2.725, 12.946], [4.029, 2.736, 20.218], [3.984, 8.005, 11.172], [3.761, 9.16, 13.096], [8.516, 7.883, 15.702], [5.23, 9.818, 16.264], [7.963, 0.758, 19.591], [6.439, 1.753, 16.011], [3.618, 4.17, 18.093], [7.931, 1.368, 13.086], [1.166, 4.521, 17.908], [4.057, 8.047, 15.531]]}, "structure_after_r2SCAN": {"cell_angstrom": [10.5, 10.5, 29.0], "elements": "O O Si O O Si O O O O Si Si O Si O O Si Si Si O Si O O O Si Si O O O O Si Si O O O O Si O O O O O Si O Si Si O Si O O O O Si O O O O O O O O Si O Si Si Si O O Si O O O O O Hf O O O O O O Hf Hf Hf Hf O Hf Hf O O O O O O O Hf O Hf O O O O O O Hf O Hf Hf O O Hf O Hf O O O O O Hf Hf Hf O O Hf O O O Hf O O O Hf Hf O O Hf O O O O Hf Hf O O O O Gd Y O O O O Gd O Y O Gd O Y O O Y O Gd", "tags": "10011100110111100111001010010100011010000001010000110001011001111111010121122121211112211111222221211221122211222122111111112222111221221211222211111111111111111111", "positions_angstrom": [[0.236, 5.575, 11.584], [4.109, 6.675, 7.29], [1.584, 4.051, 7.813], [10.311, 7.531, 13.604], [7.491, 4.903, 10.854], [1.729, 5.124, 10.923], [2.352, 7.379, 5.537], [8.678, 5.124, 7.43], [3.663, 1.592, 10.141], [8.817, 3.249, 9.45], [1.629, 8.667, 6.258], [9.704, 6.515, 12.406], [9.002, 7.609, 11.423], [1.351, 9.472, 9.115], [6.549, 7.104, 15.288], [1.655, 8.47, 7.884], [7.398, 9.168, 8.346], [2.785, 10.261, 13.372], [9.167, 9.141, 10.865], [4.202, 2.975, 15.297], [3.836, 0.393, 6.115], [2.869, 3.189, 7.345], [2.666, 1.318, 13.0], [0.127, 3.354, 7.649], [5.914, 5.618, 15.505], [7.943, 5.652, 6.066], [7.91, 9.407, 5.246], [9.124, 10.244, 12.013], [6.96, 10.434, 7.426], [1.477, 0.557, 8.681], [5.672, 6.67, 7.71], [6.789, 10.482, 5.805], [5.194, 10.15, 5.565], [0.106, 9.137, 10.035], [2.906, 10.188, 15.028], [5.534, 3.272, 6.472], [0.976, 8.395, 14.378], [0.074, 8.82, 5.77], [6.182, 8.06, 8.406], [6.534, 6.389, 6.379], [7.602, 4.289, 5.194], [2.514, 9.981, 5.863], [3.943, 3.288, 6.116], [2.915, 9.562, 9.794], [9.007, 8.393, 5.972], [6.796, 0.342, 15.818], [3.984, 0.674, 7.721], [2.973, 6.073, 6.284], [8.116, 2.613, 7.097], [3.692, 1.853, 5.361], [5.774, 1.999, 13.452], [1.642, 4.46, 9.423], [9.042, 3.619, 7.945], [3.614, 4.779, 5.462], [7.008, 1.477, 5.161], [5.778, 6.97, 10.875], [8.846, 6.849, 5.419], [2.56, 6.502, 10.946], [2.24, 3.926, 11.926], [8.65, 8.45, 7.57], [5.913, 5.393, 8.678], [3.093, 0.645, 9.06], [6.907, 2.302, 11.188], [8.07, 3.375, 10.857], [5.76, 2.855, 14.797], [6.022, 5.457, 10.362], [8.701, 5.715, 13.422], [4.879, 4.522, 10.957], [7.038, 2.917, 5.931], [7.936, 9.483, 9.825], [1.665, 5.462, 7.035], [7.747, 10.196, 14.711], [0.623, 6.217, 23.282], [1.622, 9.699, 19.355], [0.322, 2.577, 17.48], [8.263, 7.958, 21.273], [5.543, 0.963, 21.468], [9.508, 2.774, 19.602], [8.307, 2.707, 23.227], [4.104, 9.759, 19.65], [0.618, 2.717, 23.287], [2.801, 7.942, 19.121], [2.482, 4.477, 19.222], [9.21, 4.452, 14.95], [5.385, 4.612, 18.75], [0.616, 9.72, 23.288], [7.015, 4.458, 22.854], [8.001, 7.793, 19.258], [9.129, 8.11, 17.578], [7.133, 10.535, 17.369], [4.375, 5.865, 15.068], [6.844, 3.149, 18.989], [8.263, 4.456, 21.269], [8.307, 9.704, 23.233], [5.542, 4.463, 21.464], [1.765, 7.968, 22.859], [0.292, 0.965, 21.471], [2.753, 0.927, 19.217], [3.013, 7.974, 21.272], [1.585, 2.619, 19.09], [10.632, 9.135, 15.579], [8.263, 0.955, 21.275], [5.542, 7.966, 21.466], [9.165, 3.821, 17.158], [5.262, 9.737, 17.966], [0.29, 7.968, 21.472], [4.427, 2.714, 21.754], [7.014, 7.959, 22.857], [1.372, 7.963, 17.601], [9.671, 0.94, 17.564], [1.763, 0.968, 22.862], [8.312, 6.202, 23.228], [9.678, 2.712, 21.756], [1.67, 0.704, 17.396], [5.866, 2.711, 23.282], [3.058, 9.719, 23.232], [1.626, 2.635, 15.855], [4.17, 1.003, 17.746], [8.39, 4.34, 19.02], [10.632, 6.445, 17.803], [3.125, 1.342, 16.046], [4.106, 8.202, 17.474], [6.608, 9.099, 19.257], [0.17, 9.681, 17.824], [3.014, 4.466, 21.268], [3.064, 6.218, 23.223], [3.061, 2.721, 23.23], [9.68, 6.212, 21.755], [6.157, 5.06, 16.982], [9.274, 2.535, 14.431], [4.201, 6.089, 19.649], [9.676, 9.715, 21.759], [7.012, 0.958, 22.859], [9.405, 9.619, 19.577], [5.87, 6.212, 23.278], [4.43, 6.215, 21.75], [7.01, 5.969, 19.196], [0.292, 4.463, 21.47], [9.515, 6.156, 19.486], [1.642, 6.31, 19.412], [1.768, 4.466, 22.857], [4.426, 9.715, 21.757], [5.865, 9.711, 23.285], [3.013, 0.972, 21.275], [9.261, 2.96, 11.909], [0.576, 4.525, 14.378], [2.482, 4.803, 15.602], [4.435, 2.684, 11.721], [6.522, 4.326, 14.625], [9.642, 6.144, 16.071], [1.401, 9.428, 13.163], [2.161, 7.4, 14.862], [0.692, 2.765, 13.022], [4.14, 3.002, 19.67], [3.984, 7.975, 11.046], [3.996, 9.255, 12.908], [8.64, 7.986, 15.196], [5.335, 10.078, 15.822], [8.081, 1.036, 19.076], [6.643, 1.967, 15.826], [3.639, 4.543, 17.627], [7.997, 1.316, 12.942], [1.088, 4.668, 17.535], [4.255, 8.155, 15.107]]}, "run_times": ["melt and quench of 2 cells with the learned potential PET-MAD, 64 runs (164 atoms): 1,919 to 4,267 s each on 4 vCPUs (AMD EPYC, Intel Xeon).", "r²SCAN relaxation in VASP, 128 runs (164 atoms): 941 to 3,904 s each on 16 vCPUs (AMD EPYC, Intel Xeon).", "HSE06 single point in VASP, 4 runs (164 atoms): 1,253 to 2,311 s each on 16 vCPUs (AMD EPYC, Intel Xeon)."]}